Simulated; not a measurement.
{"property": "core-level binding energies and their shifts (XPS)", "surface": "hydroxylated monoclinic ZrO₂(-111), with 4.5 bridging OH per nm²", "species": "HfCp2Cl2 (dichlorobis(cyclopentadienyl)hafnium), adsorbed whole. Its Hf is bonded to 2 O of the surface; 2 of its Cl are each bonded to 1 Zr of the surface. It accepts 1 hydrogen bond. Within the adsorbate 4 Hf–C bonds opened. Within the slab 1 Zr–O bond opened.", "structure_from": "r²SCAN+rVV10 in our DFT code relaxed it, after a search with a learned potential. It's the lowest structure found in which the adsorbate stays whole, but the search also met a lower product of a reaction. In that functional it lies at -1.74 eV from the clean slab and the free adsorbate.", "series": ["Core levels after adsorption of compounds of Hf on hydroxylated monoclinic ZrO₂(-111), with 4.5 bridging OH per nm², changing the ligands", "Core levels after adsorption of HfCp2Cl2 on hydroxylated crystalline oxides, changing the oxide"], "slab": "The slab was cut from the bulk crystal, with 3 trilayers, of which the lowest is held. Water was split on it, at places that were sought with the learned potential PET-MAD and ranked in r²SCAN+rVV10. Its back has the same ending, which is held too. Here its cell has 22 H, 78 O, 36 Zr, Hf, 10 C and 2 Cl in all, on 1.33 nm², which makes 0.75 of the added species per nm². Every OH bridges two Zr, whereas half of those on the like face of HfO₂ are terminal, so the two differ in their sites as well as their cation.", "definition": "A binding energy is the energy that takes one electron out of that atom's core shell, with the other electrons relaxed and the nuclei held, as in the main line of an X-ray photoelectron spectrum (XPS). It counts from the clean face's vacuum level, with the substrate's own lines held where they are on the clean face, as spectra are aligned in practice. A measured spectrum counts from the sample's Fermi level, and so lies several eV lower, so it's the distances between the lines here, the substrate's included, that compare with one. A shift is this line less the other, so that a positive one is a higher binding energy. Its initial-state part is the change in the depth of the shell's Kohn–Sham level without a hole, and its final-state part is the rest, which is negative where the hole is better screened. Satellites, multiplets and vibrations are left out.", "method": "Plane-wave PAW DFT in VASP 6.6.1, in r²SCAN, HSE06 and PBEsol, all on that one structure, with a cutoff of 450 eV, real-space projectors, Gaussian smearing of 0.05 eV, the Γ point, and the Coulomb kernel cut off across the vacuum. The PAW files are H, O, Zr_sv, Hf_sv_GW, C and Cl_GW. Each energy is the difference of two self-consistent total energies, with and without the hole (ΔSCF). The hole is spherical and has no spin, and the rest of the core is frozen. The runs have no spin. The electron leaves the slab. Our own classical correction turns the thin slab, with a hole in every cell, into a thick solid with one hole. It treats the hole as a charge in a layered dielectric (after Komsa and Pasquarello, Phys. Rev. Lett. 110, 095505, 2013), whose permittivity is the slab's own answer to a field in r²SCAN. With a hole the bands' fillings are held, with few or no empty bands, so VASP's warnings of too few bands and of their order are expected. The energy is minimised until a step gains under 3 meV, or for at most 16 steps (twice, if those still gain over 30), in PBEsol from the ground state's orbitals, and then in each other functional from the last one's. That aims at the state which grows out of the ground state, though where the hole pulls an empty level down, electrons can drift into it. Charges are Bader's, from critic2, and count the hole's own. They're only a rough guide to a shift, since a hole makes its atom's basin swell, and the border between two atoms of one element moves easily. So a species' gain of Bader electrons overstates what the hole draws from the slab, most of all where its atom is bonded to the surface. A bond here is a distance within about 0.4 Å of the sum of two covalent radii.", "scale": "The calculation gives only differences, so each functional is made to match one measured line of each element, which no shift depends on: Hf 4f7/2 at 14.2 eV from the Fermi level in hafnium (as given by the X-Ray Data Booklet), with HSE06 made to match r²SCAN on HfCl4 gas instead; Cl 2p3/2 at 207.39 eV in HCl gas (as given by Beach, 1985); C 1s at 290.84 eV in CH4 gas (as given by Wang and Chong, 2025); Zr 3d5/2 at 178.8 eV from the Fermi level in zirconium (as given by the X-Ray Data Booklet), with HSE06 made to match r²SCAN on ZrCl4 gas instead; O 1s at 539.9 eV in H2O gas (as given by Ozaki et al., 2016). ", "known_errors": "Our lab check was on OH, water and small molecules on oxides, half of them on TiO₂. r²SCAN missed 14 measured shifts between two lines of one element in one sample by 0.30 eV on average, or 11% of their mean size (HSE06 by 0.31 eV and PBEsol by 0.29 eV), and by 1.1 at most, and had the right sign in 14 of the 14 of 0.2 eV or more. It missed 4 distances between lines of unlike elements by 0.34 eV on average, or 0.16% (HSE06 by 0.26 eV and PBEsol by 0.53 eV), and by 0.5 at most. That met our own marks. It had no case like this one, with such a species on this sort of substrate, so these values' errors may be larger. A transition metal's own line in a compound is less sure: r²SCAN missed 6 measured shifts of Ti, Cr, Fe and Co between gases by 0.45 eV on average, or 18% (HSE06 by 0.30 eV). The scale of Hf and Zr is set in a metallic crystal, and carries over to other materials less well. On such scales r²SCAN's binding energies of gases were off from measurements by -0.1 to +0.1 eV for Sn, -1.2 to -0.3 eV for Ti, -1.1 to -0.3 eV for Cr, +0.3 to +0.4 eV for Fe and +0.2 to +0.9 eV for Co (at most 0.3%), and no other element was tested. A distance between such a line and another element's has that error too, and shifts between like compounds should be surer. On the molecules by which we chose the PAW files, r²SCAN's shifts differed on average from those of all-electron PySCF, whose whole core relaxes, by 0.04 eV for Hf (2%; 3 molecules; 0.25 eV in the final-state part alone), 0.09 eV for Cl (3%; 7 molecules; 0.03 eV in the final-state part alone), 0.05 eV for C (1%; 10 molecules; 0.03 eV in the final-state part alone), 0.05 eV for Zr (2%; 4 molecules; 0.05 eV in the final-state part alone) and 0.03 eV for O (2%; 8 molecules; 0.05 eV in the final-state part alone). In tests on a few insulators and semiconductors, a line moved by 0.03 eV on average and 0.16 at most with the holes twice as far apart, at the same coverage (21 holes, in PBEsol); by 0.03 eV on average and 0.10 at most with a thicker slab (9 holes, in PBEsol); by 0.01 eV on average and 0.08 at most with a finer k-mesh (15 holes, in PBEsol); by 0.03 eV on average and 0.13 at most with a cutoff of 600 eV and exact projectors (9 holes, in r²SCAN). Between our thin slabs of one compound, the distance of the substrate's own lines from each other varies by up to about 0.4 eV (0.7 in SrTiO₃). No shift of a surface species from a free molecule was checked against measurements, and such a one also has the error of the face's vacuum level. The lines are for this coverage, and include the field of the species in the other cells. In three PBEsol tests outside metals, a quarter of the coverage moved a line by 0.14 to 0.37 eV, or 14 to 27% of the species' change to the vacuum level. A line also depends on its structure: bonds 0.02 Å shorter moved one molecule's Hf 4f by 0.22 eV.", "doubts_on_the_structure": ["It counts as whole, but has 4 Hf–C bonds stretched by over 18%, and so has gone part of the way to a reaction."], "substrate": {"about": "Its own lines are of a hole on one atom near the clean slab's middle, which is only 5 Å under its outermost atoms, moved by their initial-state shifts to the mean of that element's atoms there.", "binding_energy_eV": {"Zr 3d5/2": {"r²SCAN": 186.1, "HSE06": 186.12, "PBEsol": 185.78}, "O 1s": {"r²SCAN": 534.66, "HSE06": 534.63, "PBEsol": 534.83}}, "standard_deviation_of_those_atoms'_levels_in_r²SCAN_eV": {"Zr": 0.05, "O": 0.22}, "electronic_permittivity_in_the_slab's_middle_in_r²SCAN": 4.9, "change_of_the_vacuum_level_from_the_clean_face's_in_r²SCAN_eV": 0.19}, "lines": [{"line": "Hf 4f7/2", "atom": "Hf1", "which_is": "Hf in HfCp2Cl2, bonded to 6 C and 2 Cl, and to 2 O of the surface", "atoms_like_it_with_itself": 1, "bond_lengths_ang": {"C": [2.42, 2.51, 2.51, 2.53, 2.53, 2.54], "Cl": [2.49, 2.62], "surface O": [2.14, 2.23]}, "height_over_the_clean_face's_outermost_heavy_atom_ang": 1.6, "binding_energy_eV": {"r²SCAN": 21.24, "HSE06": 21.18, "PBEsol": 20.93}, "shifts": [{"from": "free HfCp2Cl2's Hf bonded to 2 Cl and 10 C", "eV": {"r²SCAN": -0.97, "HSE06": -0.9, "PBEsol": -1.02}, "initial-state_part_in_r²SCAN_eV": 0.09, "final-state_part_in_r²SCAN_eV": -1.06}], "in_r²SCAN": {"bader_charge_without_and_with_the_hole_e": [2.36, 2.27], "species'_gain_of_bader_electrons_with_the_hole": 0.28, "correction_for_the_hole's_images_already_included_eV": 2.81}}, {"line": "Cl 2p3/2", "atom": "Cl2", "which_is": "Cl in HfCp2Cl2, bonded to Hf, and to Zr of the surface", "atoms_like_it_with_itself": 2, "bond_lengths_ang": {"Hf": [2.62], "surface Zr": [2.78]}, "hydrogen_bonds": ["accepted from O, 2.59 Å from the H"], "height_over_the_clean_face's_outermost_heavy_atom_ang": 0.8, "binding_energy_eV": {"r²SCAN": 203.45, "HSE06": 203.46, "PBEsol": 203.49}, "shifts": [{"from": "free HfCp2Cl2's Cl bonded to Hf", "eV": {"r²SCAN": -0.74, "HSE06": -0.71, "PBEsol": -0.79}, "initial-state_part_in_r²SCAN_eV": 0.47, "final-state_part_in_r²SCAN_eV": -1.21}], "in_r²SCAN": {"bader_charge_without_and_with_the_hole_e": [-0.73, -0.02], "species'_gain_of_bader_electrons_with_the_hole": 0.16, "correction_for_the_hole's_images_already_included_eV": 2.64}}, {"line": "C 1s", "atom": "C3", "which_is": "C in HfCp2Cl2, bonded to H, 2 C and Hf", "atoms_like_it_with_itself": 1, "bond_lengths_ang": {"H": [1.09], "C": [1.46, 1.46], "Hf": [2.42]}, "height_over_the_clean_face's_outermost_heavy_atom_ang": 1.5, "binding_energy_eV": {"r²SCAN": 288.12, "HSE06": 288.16, "PBEsol": 288.25}, "shifts": [{"from": "free HfCp2Cl2's C bonded to H, 2 C and Hf", "eV": {"r²SCAN": -2.42, "HSE06": -2.45, "PBEsol": -2.36}, "initial-state_part_in_r²SCAN_eV": -1.26, "final-state_part_in_r²SCAN_eV": -1.16}], "in_r²SCAN": {"bader_charge_without_and_with_the_hole_e": [-0.36, -1.29], "species'_gain_of_bader_electrons_with_the_hole": 0.14, "correction_for_the_hole's_images_already_included_eV": 2.77}}, {"line": "C 1s", "atom": "C4", "which_is": "C in HfCp2Cl2, bonded to H, 2 C and Hf", "atoms_like_it_with_itself": 5, "bond_lengths_ang": {"H": [1.08], "C": [1.41, 1.42], "Hf": [2.53]}, "height_over_the_clean_face's_outermost_heavy_atom_ang": 3.7, "binding_energy_eV": {"r²SCAN": 289.22, "HSE06": 289.3, "PBEsol": 289.28}, "shifts": [{"from": "free HfCp2Cl2's C bonded to H, 2 C and Hf", "eV": {"r²SCAN": -1.32, "HSE06": -1.31, "PBEsol": -1.34}, "initial-state_part_in_r²SCAN_eV": -0.41, "final-state_part_in_r²SCAN_eV": -0.91}], "in_r²SCAN": {"bader_charge_without_and_with_the_hole_e": [-0.17, -1.28], "species'_gain_of_bader_electrons_with_the_hole": 0.17, "range_of_the_like_atoms'_initial-state_shifts_from_this_one_eV": [-0.18, 0.12], "correction_for_the_hole's_images_already_included_eV": 2.94}}, {"line": "C 1s", "atom": "C5", "which_is": "C in HfCp2Cl2, bonded to H and 2 C", "atoms_like_it_with_itself": 4, "bond_lengths_ang": {"H": [1.08], "C": [1.37, 1.43]}, "height_over_the_clean_face's_outermost_heavy_atom_ang": 3.0, "binding_energy_eV": {"r²SCAN": 288.23, "HSE06": 288.29, "PBEsol": 288.3}, "shifts": [{"from": "free HfCp2Cl2's C bonded to H, 2 C and Hf", "eV": {"r²SCAN": -2.31, "HSE06": -2.33, "PBEsol": -2.32}, "initial-state_part_in_r²SCAN_eV": -1.35, "final-state_part_in_r²SCAN_eV": -0.96}], "in_r²SCAN": {"bader_charge_without_and_with_the_hole_e": [-0.02, -1.25], "species'_gain_of_bader_electrons_with_the_hole": 0.13, "range_of_the_like_atoms'_initial-state_shifts_from_this_one_eV": [0.0, 0.06], "correction_for_the_hole's_images_already_included_eV": 2.85}}, {"line": "Zr 3d5/2", "atom": "Zr6", "which_is": "surface Zr bonded to 6 O, and to Cl of the species", "atoms_like_it_with_itself": 2, "bond_lengths_ang": {"O": [2.05, 2.07, 2.08, 2.18, 2.28, 2.3], "species Cl": [2.78]}, "height_over_the_clean_face's_outermost_heavy_atom_ang": -1.5, "binding_energy_eV": {"r²SCAN": 186.2, "HSE06": 186.22, "PBEsol": 185.87}, "shifts": [{"from": "the substrate's own line", "eV": {"r²SCAN": 0.09, "HSE06": 0.1, "PBEsol": 0.09}, "initial-state_part_in_r²SCAN_eV": 0.11, "final-state_part_in_r²SCAN_eV": -0.02}], "in_r²SCAN": {"bader_charge_without_and_with_the_hole_e": [2.63, 2.67], "range_of_the_like_atoms'_initial-state_shifts_from_this_one_eV": [0.0, 0.06], "correction_for_the_hole's_images_already_included_eV": 2.42}}, {"line": "O 1s", "atom": "O7", "which_is": "surface O bonded to 3 Zr, and to Hf of the species", "atoms_like_it_with_itself": 1, "bond_lengths_ang": {"Zr": [2.23, 2.3, 2.46], "species Hf": [2.23]}, "height_over_the_clean_face's_outermost_heavy_atom_ang": -0.7, "binding_energy_eV": {"r²SCAN": 534.57, "HSE06": 534.58, "PBEsol": 534.74}, "shifts": [{"from": "the substrate's own line", "eV": {"r²SCAN": -0.09, "HSE06": -0.05, "PBEsol": -0.09}, "initial-state_part_in_r²SCAN_eV": 0.05, "final-state_part_in_r²SCAN_eV": -0.14}], "in_r²SCAN": {"bader_charge_without_and_with_the_hole_e": [-1.37, -0.85], "correction_for_the_hole's_images_already_included_eV": 2.54}}, {"line": "O 1s", "atom": "O8", "which_is": "surface O bonded to H and Zr, and to Hf of the species", "atoms_like_it_with_itself": 1, "bond_lengths_ang": {"H": [0.96], "Zr": [2.15], "species Hf": [2.14]}, "height_over_the_clean_face's_outermost_heavy_atom_ang": 0.9, "binding_energy_eV": {"r²SCAN": 536.3, "HSE06": 536.29, "PBEsol": 536.34}, "shifts": [{"from": "the substrate's own line", "eV": {"r²SCAN": 1.64, "HSE06": 1.66, "PBEsol": 1.51}, "initial-state_part_in_r²SCAN_eV": 0.66, "final-state_part_in_r²SCAN_eV": 0.98}], "in_r²SCAN": {"bader_charge_without_and_with_the_hole_e": [-1.33, -0.87], "correction_for_the_hole's_images_already_included_eV": 2.64}}], "agreement_of_the_functionals": {"shifts_whose_sign_they_agree_on": 6, "shifts_whose_sign_they_disagree_on": 0, "other_shifts_within_0.1_eV_of_zero_in_one_or_more": 2, "their_mean_span": "0.07 eV, or 6% of the shifts' mean size"}, "clean_face's_top_atoms'_binding_energies_in_r²SCAN_eV": ["O bonded to H and 2 Zr, 0.0 Å deep: 535.68", "O bonded to H and 2 Zr, 0.3 Å deep: 536.22", "Zr bonded to 7 O, 1.2 Å deep: 186.55", "O bonded to 3 Zr, 1.2 Å deep: 534.07", "Zr bonded to 6 O, 1.7 Å deep: 185.88", "O bonded to 4 Zr, 2.6 Å deep: 534.58", "Zr bonded to 7 O, 2.0 Å deep: 186.24", "O bonded to 3 Zr, 1.8 Å deep: 534.34", "O bonded to 3 Zr, 2.8 Å deep: 534.17"], "structure": {"about": "In Å, with z along the outward normal. The atoms with lines are numbered, and the rest of the species and the slab's nearest atoms follow.", "cell_ang": [[11.97, 0.0, 0.0], [-4.981, 11.115, 0.0], [0.0, 0.0, 25.0]], "atoms": ["Hf1 0.00 0.00 0.00", "Cl2 -2.01 1.50 -0.76", "C3 -1.82 -1.59 -0.08", "C4 -0.62 1.10 2.19", "C5 -3.46 -2.12 1.46", "Zr6 0.68 -2.18 -3.09", "O7 0.01 -0.16 -2.23", "O8 0.90 1.82 -0.68", "C -3.11 -1.21 0.48", "C -1.48 -2.85 0.58", "C -2.45 -3.13 1.52", "H -4.34 -2.07 2.09", "H -3.68 -0.33 0.20", "H -1.68 -1.54 -1.16", "H -0.61 -3.45 0.35", "H -2.44 -3.97 2.20", "C -0.75 -0.29 2.39", "C 0.52 -0.87 2.30", "C 1.46 0.16 2.03", "C 0.75 1.38 2.00", "H -1.42 1.82 2.19", "H -1.67 -0.83 2.56", "H 0.75 -1.92 2.37", "H 2.52 0.04 1.89", "H 1.18 2.35 1.81", "Cl 1.54 -1.90 -0.45", "H 0.46 2.63 -0.42", "H -3.26 -2.68 -1.06", "O 0.63 -2.58 -5.10", "O 2.64 -1.59 -3.41", "O -0.60 -3.70 -2.48", "Zr 1.22 1.91 -2.80", "O 1.88 -3.98 -2.83", "Zr -1.90 0.31 -3.27", "O -1.40 -1.66 -3.86", "H 3.26 1.09 -1.09", "O -3.62 -3.00 -1.90", "O 2.92 0.77 -1.93", "H -3.00 3.86 -1.17", "H -2.01 -5.27 -1.12", "O 0.09 3.73 -2.47", "H 4.19 -1.64 -1.15", "O -0.56 1.84 -4.04", "O -3.02 2.12 -3.47", "O -3.78 -0.28 -2.83", "O 2.61 3.46 -2.78", "O 2.19 0.99 -4.37", "Zr -2.41 -3.69 -3.54", "O -2.88 4.54 -1.85", "O -1.58 -6.01 -1.57"]}, "run_times": ["the ground state of a slab in VASP, in PBEsol and then r²SCAN and then HSE06, with its answer to a field (149 atoms): 4,599 s on 16 vCPUs (Intel Xeon).", "a core hole of a slab in VASP, in PBEsol and then r²SCAN and then HSE06, 8 runs (149 atoms): 2,272 to 4,199 s each on 16 vCPUs (AMD EPYC, Intel Xeon)."]}